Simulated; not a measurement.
{"material": "amorphous SiO₂/largely crystalline HfO₂ with an oxide layer of 75% W and 25% Sr", "family": "dipole layers between amorphous silica and largely crystalline hafnia", "design": {"dopant": "W", "codopant": "Sr", "share": 25}, "added_cations_1e14_per_cm2": {"Sr": 1.81, "W": 5.44}, "method": "Learned potentials made this structure. NEP89 quenched the two films, and PET-MAD relaxed them, and then, with every mass set to 25 u, melted the middle of the stack at 5000 K, held it at 3200 K for 4.5 ps, cooled it to 1400 K in 9 ps and then to 100 K, and relaxed it. r²SCAN at 500 eV (PAW, Γ point, dipole correction) then relaxed it for up to 12 steps, towards 0.12 eV/Å. Atoms tagged 0 stayed where the potentials put them, and those tagged 2 moved as one body. The undoped stacks' and crystalline oxides' values were calculated beforehand in the DFT code, with the same PAW files. A threshold shift is the vacuum step of a blank, which is the same stack with a layer of HfO₂, less this stack's.", "check_against_measurements": "This method missed its check: for six elements, differences between mean shifts were 0.32 V off, where 0.25 was allowed and predicting no change gives 0.44. That supports a large change's direction, and not its size. The other quantities are unchecked. Measured with Sr alone, in other stacks: the most negative of five caps of unknown dose (Kirsch et al., Applied Physics Letters, 2008), whose shifts were 0.25 to 0.6 V in size (Sivasubramani et al., VLSI Symposium 2007). No measured shift was compared for W.", "limits": "There is no silicon channel, gate metal or fixed charge, and the layer was put at the interface by hand. The potentials have no explicit long-range electrostatics. PET-MAD's energies favour large dipoles more than r²SCAN's do, so it probably exaggerates differences between layers. The slab's free faces can set its gap. The melt's height is fixed by an assumed volume for each oxide, which the added thickness mostly repeats.", "note": "This is one small glass. Its step scatters from glass to glass by 0.6 to 1.2 V, depending on the layer, so only the mean of many is a prediction. A state's shares are as the DFT code divides it among the atoms, and another division would give other shares.", "zero_of_the_shifts": "The blank only adds HfO₂ to HfO₂, which should shift nothing, yet its vacuum step lies 0.26 ± 0.05 V from that of the stack with no layer, for an unknown cause. So the zero of these shifts is unsure by about that much, and those from the blank were mostly more negative than the measured ones.", "threshold_shift_of_all_cells_V": {"mean": -0.501, "standard_error": 0.077, "cells": 128, "mean_from_the_stack_with_no_layer": -0.236}, "r2SCAN": {"vacuum_step_hafnia_less_silica_eV": -1.983, "slab_gap_eV": 2.45, "highest_filled_state_shares": {"O": 0.93, "Si": 0.04, "Hf": 0.0, "W": 0.0, "Sr": 0.02}, "lowest_empty_state_shares": {"O": 0.39, "Si": 0.0, "Hf": 0.05, "W": 0.56, "Sr": 0.0}, "threshold_shift_V": 0.192, "largest_force_left_eV_per_angstrom": 0.073, "dopants": {"Sr": {"effective_coordination_number": 5.55, "oxygen_bond_angstrom": 2.506, "share_of_its_oxygens_on_Si": 0.09, "share_of_its_oxygens_on_Hf": 0.18}, "W": {"effective_coordination_number": 3.95, "oxygen_bond_angstrom": 1.797, "share_of_its_oxygens_on_Si": 0.04, "share_of_its_oxygens_on_Hf": 0.35}}, "Si_O_Si_bridges": 47, "oxygens_on_one_Si": 2, "O_O_bonds": 0}, "structure_from_the_learned_potentials": {"cell_angstrom": [10.5, 10.5, 30.0], "elements": "O O Si O Si O Si O O O O Si O Si O O Si O O O O O O Si O O O O Si O O O Si Si Si O O Si O O Si O Si O O Si Si O O Si O Si Si O Si Si O O O O O O O O O O O Si O O Si Si Hf O O Hf O Hf Hf O O O O O O Hf O Hf O O O O O Hf Hf O Hf Hf O O Hf Hf O O Hf Hf Hf O O Hf O Hf O O O O O O Hf Hf O O O Hf O Hf O O O O O O O O O O O O Hf O O O Hf Hf O O O O O O O O W O O W Sr O O W W O Sr O O O O O W O O W", "tags": "1110001100010010101011111100111101111010010011000101000010111001101101012222221122122222112122221221112112112121112222121212112111211111211211211111111111111111111111111111", "positions_angstrom": [[6.946, 2.738, 10.222], [3.35, 5.822, 9.736], [9.695, 6.713, 9.903], [10.055, 2.446, 8.804], [4.059, 4.326, 5.854], [10.076, 6.903, 7.645], [3.498, 6.261, 11.291], [9.789, 9.632, 15.893], [9.13, 8.247, 5.767], [6.52, 6.773, 7.608], [8.006, 0.011, 5.699], [4.453, 8.937, 10.512], [5.602, 4.932, 5.788], [1.937, 6.441, 5.546], [0.718, 7.422, 9.585], [5.473, 0.71, 6.436], [6.422, 5.5, 11.796], [7.048, 4.171, 7.84], [7.106, 6.847, 12.306], [9.766, 10.467, 7.552], [8.893, 0.364, 10.002], [5.732, 8.182, 9.857], [3.611, 9.598, 9.272], [3.043, 0.625, 9.192], [4.765, 3.756, 9.31], [9.566, 6.927, 11.494], [3.003, 5.303, 5.008], [2.064, 6.485, 7.171], [8.925, 0.229, 11.629], [6.939, 4.066, 12.505], [1.871, 3.782, 9.107], [4.798, 5.582, 12.013], [3.913, 1.186, 6.28], [8.554, 7.658, 12.569], [6.367, 3.966, 9.326], [4.788, 10.072, 11.626], [2.172, 5.786, 12.095], [9.46, 9.825, 6.062], [6.685, 5.305, 10.198], [7.665, 1.368, 7.893], [1.809, 9.397, 5.803], [8.288, 7.493, 9.33], [6.841, 5.403, 6.785], [6.835, 9.361, 7.812], [8.443, 9.264, 12.122], [0.347, 3.597, 9.689], [6.793, 7.977, 8.667], [0.389, 10.054, 5.278], [3.007, 0.001, 5.57], [4.184, 1.088, 11.677], [3.948, 2.685, 5.561], [3.344, 4.434, 8.905], [1.074, 7.456, 8.006], [0.328, 6.162, 5.241], [9.141, 1.09, 8.568], [9.542, 6.713, 6.119], [2.625, 1.138, 12.211], [3.537, 4.511, 7.334], [4.032, 1.506, 10.12], [5.333, 2.029, 12.34], [10.017, 5.028, 9.721], [3.166, 1.264, 7.726], [1.465, 8.93, 7.366], [0.667, 2.864, 11.139], [3.567, 7.855, 11.288], [2.218, 7.992, 5.041], [10.491, 0.508, 12.051], [6.826, 2.536, 11.844], [8.254, 5.712, 6.005], [1.565, 0.711, 9.863], [6.946, 0.243, 6.942], [1.216, 1.316, 11.365], [9.816, 8.772, 24.555], [2.812, 2.275, 22.986], [8.061, 4.679, 24.982], [8.064, 0.865, 23.467], [9.81, 2.277, 22.983], [4.563, 0.865, 23.47], [6.392, 2.526, 20.87], [7.997, 1.122, 21.313], [2.812, 7.523, 22.97], [1.064, 9.917, 24.987], [6.281, 6.312, 19.35], [8.067, 9.921, 24.988], [9.814, 4.996, 23.167], [6.314, 8.774, 24.559], [6.312, 10.25, 23.178], [1.065, 6.11, 23.45], [4.72, 3.682, 20.732], [1.205, 0.274, 17.523], [4.56, 9.92, 24.992], [1.211, 1.149, 21.257], [9.819, 7.523, 22.967], [2.814, 3.528, 24.568], [6.313, 3.532, 24.563], [8.062, 2.235, 24.939], [2.777, 7.826, 20.868], [9.812, 3.529, 24.565], [9.815, 10.25, 23.171], [3.086, 10.418, 15.486], [7.988, 10.41, 19.599], [8.212, 5.11, 19.561], [4.565, 2.233, 24.943], [4.515, 1.16, 21.299], [4.331, 5.26, 19.475], [1.064, 0.864, 23.465], [9.832, 2.54, 20.888], [2.8, 9.253, 19.423], [1.064, 7.474, 24.926], [1.066, 10.429, 19.587], [1.064, 4.673, 24.983], [9.776, 7.734, 20.867], [6.252, 1.159, 19.386], [2.867, 1.256, 19.192], [6.314, 4.996, 23.162], [8.066, 7.481, 24.921], [6.309, 2.276, 22.983], [2.816, 4.993, 23.169], [1.046, 5.103, 19.759], [8.064, 6.114, 23.448], [7.953, 1.436, 12.229], [4.565, 4.677, 24.984], [8.052, 6.365, 21.276], [2.813, 8.772, 24.558], [8.136, 8.892, 21.003], [4.599, 10.296, 19.672], [1.059, 2.23, 24.94], [4.507, 6.378, 21.252], [4.575, 8.87, 21.156], [2.7, 3.972, 19.275], [6.316, 7.526, 22.969], [6.302, 9.154, 19.356], [8.078, 3.687, 21.119], [5.72, 2.173, 16.526], [2.948, 3.371, 13.564], [0.236, 4.286, 13.933], [4.567, 7.48, 24.921], [7.006, 3.442, 18.887], [6.309, 7.74, 20.845], [2.814, 10.248, 23.174], [1.065, 6.385, 21.348], [9.866, 6.382, 19.395], [4.564, 6.112, 23.448], [2.861, 2.548, 20.808], [6.38, 5.829, 15.386], [2.562, 5.531, 15.067], [4.391, 10.419, 17.572], [4.984, 5.175, 17.528], [7.629, 7.966, 16.933], [2.691, 6.472, 19.346], [9.802, 1.044, 19.558], [9.722, 9.072, 18.84], [1.899, 4.763, 13.645], [4.092, 8.077, 14.393], [5.092, 7.843, 16.942], [6.333, 6.404, 17.028], [9.031, 5.341, 15.197], [9.906, 3.894, 19.312], [2.861, 2.518, 16.574], [7.21, 2.217, 17.429], [9.395, 8.438, 17.028], [10.349, 7.026, 16.672], [4.542, 3.95, 15.31], [5.979, 9.902, 15.034], [8.285, 3.082, 16.385], [0.903, 8.918, 20.971], [8.975, 7.369, 14.05], [7.958, 0.57, 17.604], [4.581, 9.142, 15.638], [7.885, 5.53, 17.546], [1.094, 3.664, 21.193], [2.834, 0.855, 17.055]]}, "structure_after_r2SCAN": {"cell_angstrom": [10.5, 10.5, 30.0], "elements": "O O Si O Si O Si O O O O Si O Si O O Si O O O O O O Si O O O O Si O O O Si Si Si O O Si O O Si O Si O O Si Si O O Si O Si Si O Si Si O O O O O O O O O O O Si O O Si Si Hf O O Hf O Hf Hf O O O O O O Hf O Hf O O O O O Hf Hf O Hf Hf O O Hf Hf O O Hf Hf Hf O O Hf O Hf O O O O O O Hf Hf O O O Hf O Hf O O O O O O O O O O O O Hf O O O Hf Hf O O O O O O O O W O O W Sr O O W W O Sr O O O O O W O O W", "tags": "1110001100010010101011111100111101111010010011000101000010111001101101012222221122122222112122221221112112112121112222121212112111211111211211211111111111111111111111111111", "positions_angstrom": [[6.943, 2.753, 10.224], [3.386, 5.855, 9.694], [9.69, 6.716, 9.893], [10.055, 2.446, 8.804], [4.059, 4.326, 5.854], [10.076, 6.903, 7.645], [3.497, 6.281, 11.25], [9.858, 9.857, 15.771], [9.13, 8.247, 5.767], [6.52, 6.773, 7.608], [8.006, 0.011, 5.699], [4.453, 8.948, 10.503], [5.602, 4.932, 5.788], [1.937, 6.441, 5.546], [0.717, 7.418, 9.585], [5.473, 0.71, 6.436], [6.414, 5.519, 11.788], [7.048, 4.171, 7.84], [7.109, 6.85, 12.321], [9.766, 10.467, 7.552], [8.886, 0.383, 10.003], [5.73, 8.182, 9.86], [3.614, 9.608, 9.267], [3.035, 0.629, 9.188], [4.763, 3.76, 9.32], [9.552, 6.94, 11.486], [3.003, 5.303, 5.008], [2.064, 6.485, 7.171], [8.915, 0.255, 11.625], [6.904, 4.083, 12.507], [1.874, 3.805, 9.123], [4.786, 5.612, 12.014], [3.913, 1.186, 6.28], [8.546, 7.698, 12.544], [6.364, 3.978, 9.323], [4.788, 10.091, 11.608], [2.149, 5.773, 12.001], [9.46, 9.825, 6.062], [6.679, 5.32, 10.195], [7.665, 1.368, 7.893], [1.809, 9.397, 5.803], [8.285, 7.498, 9.324], [6.841, 5.403, 6.785], [6.835, 9.361, 7.812], [8.407, 9.289, 12.08], [0.343, 3.603, 9.688], [6.793, 7.977, 8.667], [0.389, 10.054, 5.278], [3.007, 0.001, 5.57], [4.174, 1.102, 11.667], [3.948, 2.685, 5.561], [3.348, 4.443, 8.901], [1.074, 7.456, 8.006], [0.328, 6.162, 5.241], [9.141, 1.09, 8.568], [9.542, 6.713, 6.119], [2.618, 1.16, 12.207], [3.537, 4.511, 7.334], [4.017, 1.519, 10.113], [5.32, 2.047, 12.327], [10.005, 5.028, 9.723], [3.166, 1.264, 7.726], [1.465, 8.93, 7.366], [0.668, 2.873, 11.141], [3.558, 7.873, 11.286], [2.218, 7.992, 5.041], [10.48, 0.518, 12.051], [6.814, 2.551, 11.841], [8.254, 5.712, 6.005], [1.557, 0.715, 9.863], [6.946, 0.243, 6.942], [1.206, 1.321, 11.361], [9.829, 9.036, 24.468], [2.826, 2.539, 22.899], [8.075, 4.943, 24.895], [8.078, 1.128, 23.38], [9.824, 2.541, 22.896], [4.577, 1.128, 23.383], [6.412, 2.78, 20.781], [8.007, 1.379, 21.224], [2.826, 7.786, 22.883], [1.078, 10.18, 24.9], [6.3, 6.571, 19.27], [8.081, 10.185, 24.901], [9.828, 5.259, 23.08], [6.328, 9.037, 24.472], [6.326, 10.513, 23.09], [1.079, 6.374, 23.363], [4.75, 3.936, 20.629], [1.224, 0.55, 17.432], [4.574, 10.184, 24.905], [1.23, 1.41, 21.168], [9.833, 7.787, 22.88], [2.828, 3.792, 24.481], [6.327, 3.795, 24.476], [8.075, 2.499, 24.852], [2.786, 8.084, 20.778], [9.826, 3.793, 24.478], [9.829, 10.513, 23.084], [3.16, 10.767, 15.395], [8.004, 10.658, 19.506], [8.226, 5.367, 19.473], [4.579, 2.497, 24.856], [4.527, 1.42, 21.219], [4.343, 5.519, 19.388], [1.078, 1.128, 23.378], [9.842, 2.804, 20.799], [2.808, 9.516, 19.352], [1.077, 7.738, 24.838], [1.073, 10.687, 19.497], [1.078, 4.937, 24.896], [9.789, 7.993, 20.78], [6.258, 1.408, 19.3], [2.888, 1.52, 19.103], [6.328, 5.26, 23.075], [8.08, 7.744, 24.834], [6.323, 2.539, 22.896], [2.829, 5.257, 23.082], [1.06, 5.355, 19.676], [8.078, 6.377, 23.361], [7.949, 1.462, 12.233], [4.579, 4.941, 24.897], [8.064, 6.63, 21.192], [2.827, 9.035, 24.471], [8.159, 9.154, 20.917], [4.614, 10.55, 19.595], [1.073, 2.494, 24.853], [4.522, 6.633, 21.165], [4.584, 9.123, 21.074], [2.716, 4.23, 19.209], [6.329, 7.79, 22.882], [6.315, 9.406, 19.282], [8.089, 3.953, 21.042], [5.672, 2.432, 16.477], [2.931, 3.424, 13.559], [0.188, 4.326, 13.894], [4.581, 7.743, 24.834], [7.048, 3.664, 18.808], [6.325, 7.997, 20.76], [2.827, 10.511, 23.087], [1.08, 6.646, 21.262], [9.873, 6.635, 19.316], [4.578, 6.376, 23.361], [2.88, 2.806, 20.723], [6.397, 6.105, 15.308], [2.497, 5.671, 14.934], [4.387, 10.671, 17.508], [4.998, 5.445, 17.44], [7.667, 8.21, 16.837], [2.709, 6.735, 19.258], [9.812, 1.304, 19.479], [9.746, 9.329, 18.742], [1.849, 4.795, 13.567], [4.137, 8.384, 14.358], [5.124, 8.123, 16.893], [6.353, 6.679, 16.947], [9.101, 5.507, 15.214], [9.922, 4.146, 19.224], [2.858, 2.83, 16.545], [7.188, 2.449, 17.342], [9.439, 8.685, 16.92], [10.417, 7.277, 16.631], [4.567, 4.221, 15.194], [6.035, 10.192, 15.002], [8.254, 3.293, 16.275], [0.908, 9.181, 20.885], [8.994, 7.485, 14.032], [7.941, 0.8, 17.518], [4.625, 9.452, 15.594], [7.89, 5.762, 17.47], [1.102, 3.927, 21.114], [2.848, 1.154, 16.979]]}, "run_times": ["melt and quench of 2 cells with the learned potential PET-MAD, 64 runs (172 atoms): 2,326 to 5,954 s each on 4 vCPUs (AMD EPYC, Intel Xeon).", "r²SCAN relaxation, 128 runs (172 atoms): 147 to 1,812 s each on 16 vCPUs (AMD EPYC, Intel Xeon).", "HSE06 single point, 4 runs (172 atoms): 486 to 867 s each on 16 vCPUs (AMD EPYC, Intel Xeon)."]}